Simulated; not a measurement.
{"material": "amorphous SiO₂/largely crystalline HfO₂ with an oxide layer of In, at 3.6×10¹⁴ cations/cm²", "family": "thinner and thicker dipole layers between amorphous silica and largely crystalline hafnia", "design": {"dopant": "In", "codopant": null, "share": 50, "cations": 4}, "added_cations_1e14_per_cm2": {"In": 3.63}, "method": "Learned potentials made this structure. NEP89 quenched the two films, and PET-MAD relaxed them, and then, with every mass set to 25 u, melted the middle of the stack at 5000 K, held it at 3200 K for 4.5 ps, cooled it to 1400 K in 9 ps and then to 100 K, and relaxed it. r²SCAN at 500 eV (PAW, Γ point, dipole correction) then relaxed it for up to 12 steps, towards 0.12 eV/Å. Atoms tagged 0 stayed where the potentials put them, and those tagged 2 moved as one body. The undoped stacks' and crystalline oxides' values were calculated beforehand in the DFT code, with the same PAW files. A threshold shift is the vacuum step of a blank, which is the same stack with a layer of HfO₂, less this stack's. The blank's layer has as many cations as this one. What HSE06 adds to the blank is taken from a blank with eight. No cell was tested for whether bonds still join the silica to the hafnia.", "check_against_measurements": "At this dose the method failed its check. With La, Al and Y, mean shifts from the blank were 0.165 V off, where predicting no shift gives 0.166, though the three came out in the measured order. From the stack with no layer, which wasn't the check's zero, they were 0.05 V off. The measured values were interpolated or scaled from other doses, and the other elements and quantities are unchecked at this one. No measured shift was compared for In.", "limits": "There is no silicon channel, gate metal or fixed charge, and the layer was put at the interface by hand. The potentials have no explicit long-range electrostatics. PET-MAD's energies favour large dipoles more than r²SCAN's do, so it probably exaggerates differences between layers. The slab's free faces can set its gap. The melt's height is fixed by an assumed volume for each oxide, which the added thickness mostly repeats.", "note": "This is one small glass. Its step scatters from glass to glass by 0.6 to 1.2 V, depending on the layer, so only the mean of many is a prediction. A state's shares are as the DFT code divides it among the atoms, and another division would give other shares.", "zero_of_the_shifts": "The blank only adds HfO₂ to HfO₂, which should shift nothing, yet its vacuum step lies 0.21 ± 0.05 V from that of the stack with no layer, for an unknown cause. So the zero of these shifts is unsure by about that much, and those from the blank were mostly more negative than the measured ones. This layer's mean shift is negative from the blank and positive from the stack with no layer, so the calculation doesn't show which way it moves a threshold.", "threshold_shift_of_all_cells_V": {"mean": -0.152, "standard_error": 0.062, "cells": 127, "mean_from_the_stack_with_no_layer": 0.06}, "r2SCAN": {"vacuum_step_hafnia_less_silica_eV": -1.899, "slab_gap_eV": 2.937, "highest_filled_state_shares": {"O": 0.94, "Si": 0.0, "Hf": 0.04, "In": 0.01}, "lowest_empty_state_shares": {"O": 0.53, "Si": 0.03, "Hf": 0.19, "In": 0.24}, "threshold_shift_V": 0.486, "largest_force_left_eV_per_angstrom": 0.108, "dopants": {"In": {"effective_coordination_number": 4.18, "oxygen_bond_angstrom": 2.104, "share_of_its_oxygens_on_Si": 0.57, "share_of_its_oxygens_on_Hf": 0.5}}, "Si_O_Si_bridges": 44, "oxygens_on_one_Si": 8, "O_O_bonds": 0}, "structure_from_the_learned_potentials": {"cell_angstrom": [10.5, 10.5, 28.0], "elements": "O O O O O Si Si Si Si O Si Si O O O O O O O O Si Si O O Si Si O O O O Si O O Si Si O O Si O O Si Si Si Si O Si O O O O O O Si Si O O O Si O O O O O Si O O O O O Si O O Hf O Hf Hf Hf Hf O O O O O O O O O O O Hf O O O O O O O O O O O O O O Hf Hf Hf O O O O O Hf Hf Hf O O O O O Hf Hf Hf Hf Hf Hf O Hf O Hf Hf O O O O O Hf Hf O O Hf O O O O O In O O In O O In In", "tags": "0110100111100100111001010110001111000011111110111000011100000000001110012211112111212112212221211212122112122121212112121221222211221111212221121111111111", "positions_angstrom": [[1.5, 6.109, 8.8], [7.932, 0.973, 12.61], [10.187, 10.027, 11.862], [9.453, 1.032, 5.473], [0.55, 7.873, 12.839], [4.208, 8.184, 6.478], [9.647, 2.476, 6.268], [0.651, 8.775, 11.497], [1.818, 7.523, 13.782], [4.96, 8.363, 11.818], [7.036, 3.808, 9.603], [3.072, 6.487, 8.666], [7.533, 4.379, 8.169], [10.086, 4.961, 12.418], [8.498, 3.562, 5.854], [2.8, 2.696, 7.792], [2.234, 1.556, 10.083], [0.381, 3.301, 10.598], [2.975, 6.859, 12.762], [9.347, 2.106, 7.831], [7.524, 4.675, 6.583], [9.743, 4.431, 10.95], [7.769, 8.031, 7.912], [2.914, 4.038, 10.943], [6.704, 9.218, 7.942], [0.087, 6.788, 9.146], [4.986, 4.728, 12.556], [3.265, 4.152, 5.708], [8.193, 6.123, 6.198], [9.105, 8.671, 5.672], [1.837, 2.782, 11.086], [0.072, 3.2, 15.194], [8.919, 0.58, 10.005], [5.41, 1.42, 10.103], [9.963, 10.041, 5.984], [0.976, 9.902, 5.465], [5.645, 8.907, 6.756], [2.952, 1.328, 8.657], [5.74, 0.233, 11.142], [1.754, 2.24, 12.639], [4.556, 4.045, 11.204], [3.447, 7.738, 11.455], [8.64, 10.496, 11.531], [2.662, 1.965, 14.048], [9.727, 5.64, 9.848], [2.338, 2.895, 6.235], [7.664, 9.116, 11.418], [3.623, 6.786, 10.174], [5.651, 4.551, 10.075], [3.351, 7.867, 7.831], [0.69, 3.065, 6.103], [9.98, 10.101, 7.606], [4.397, 5.188, 6.346], [6.118, 9.178, 10.927], [5.934, 8.89, 9.358], [4.072, 1.324, 13.67], [5.934, 4.643, 6.143], [2.359, 10.478, 6.08], [3.961, 5.355, 7.914], [3.424, 9.337, 5.658], [2.252, 0.192, 7.712], [2.692, 1.472, 5.485], [4.458, 0.77, 8.92], [8.807, 7.499, 6.805], [10.143, 7.243, 7.668], [4.354, 6.725, 5.731], [0.138, 8.066, 10.136], [8.224, 3.853, 10.711], [6.618, 2.235, 9.411], [9.003, 0.622, 8.388], [7.481, 0.161, 7.958], [2.304, 8.904, 11.254], [4.101, 4.999, 22.106], [5.251, 3.248, 22.531], [8.652, 8.662, 18.356], [5.854, 3.352, 17.128], [0.586, 6.824, 17.13], [0.971, 10.304, 16.574], [0.001, 3.258, 22.535], [1.929, 8.424, 16.896], [5.924, 10.14, 14.981], [4.466, 3.339, 18.751], [2.809, 3.256, 22.482], [10.241, 1.357, 17.076], [5.571, 5.0, 20.717], [9.652, 3.382, 18.669], [1.95, 3.035, 18.618], [5.57, 8.501, 20.715], [10.497, 10.257, 22.53], [5.814, 10.107, 17.061], [8.055, 10.255, 22.48], [8.097, 8.505, 20.523], [5.572, 1.503, 20.712], [5.345, 6.672, 15.025], [2.806, 10.253, 22.478], [2.604, 8.803, 14.363], [1.784, 5.065, 17.008], [2.85, 1.508, 20.523], [1.916, 1.025, 15.218], [2.848, 8.507, 20.518], [9.718, 10.211, 19.094], [5.248, 10.252, 22.528], [5.246, 6.75, 22.53], [7.167, 3.108, 18.677], [5.831, 6.74, 17.113], [1.436, 10.258, 21.005], [3.521, 1.517, 18.556], [8.099, 5.004, 20.525], [10.497, 6.754, 22.531], [6.994, 6.653, 18.917], [8.054, 6.758, 22.481], [9.79, 5.2, 16.852], [6.69, 3.252, 21.005], [8.894, 1.447, 18.614], [1.439, 3.258, 21.007], [2.013, 0.071, 18.291], [9.597, 6.901, 18.604], [8.101, 1.507, 20.524], [4.5, 10.138, 18.76], [8.058, 3.255, 22.482], [3.183, 4.949, 18.394], [4.099, 8.501, 22.103], [9.349, 8.505, 22.108], [8.425, 5.109, 18.39], [6.685, 6.752, 21.006], [9.352, 5.004, 22.109], [2.805, 6.757, 22.474], [4.104, 1.501, 22.106], [4.31, 6.72, 18.517], [0.432, 3.476, 17.053], [6.687, 10.253, 21.005], [0.32, 8.507, 20.718], [4.514, 4.858, 16.744], [7.308, 0.126, 18.347], [4.918, 1.484, 17.026], [4.553, 8.539, 16.762], [9.353, 1.507, 22.11], [3.229, 8.47, 18.384], [0.322, 1.51, 20.719], [2.85, 5.002, 20.521], [1.434, 6.756, 21.002], [1.252, 6.449, 14.86], [6.066, 3.044, 15.075], [0.32, 5.006, 20.716], [4.765, 2.422, 11.185], [7.052, 5.079, 16.908], [4.632, 8.55, 14.519], [7.086, 8.412, 17.036], [1.77, 6.793, 18.877], [6.135, 1.365, 13.706], [2.799, 3.584, 14.507], [9.993, 8.783, 16.76], [4.676, 4.682, 14.53], [0.823, 4.529, 13.951]]}, "structure_after_r2SCAN": {"cell_angstrom": [10.5, 10.5, 28.0], "elements": "O O O O O Si Si Si Si O Si Si O O O O O O O O Si Si O O Si Si O O O O Si O O Si Si O O Si O O Si Si Si Si O Si O O O O O O Si Si O O O Si O O O O O Si O O O O O Si O O Hf O Hf Hf Hf Hf O O O O O O O O O O O Hf O O O O O O O O O O O O O O Hf Hf Hf O O O O O Hf Hf Hf O O O O O Hf Hf Hf Hf Hf Hf O Hf O Hf Hf O O O O O Hf Hf O O Hf O O O O O In O O In O O In In", "tags": "0110100111100100111001010110001111000011111110111000011100000000001110012211112111212112212221211212122112122121212112121221222211221111212221121111111111", "positions_angstrom": [[1.5, 6.109, 8.8], [8.126, 0.996, 12.565], [10.323, 10.039, 11.812], [9.453, 1.032, 5.473], [0.697, 7.894, 12.788], [4.208, 8.184, 6.478], [9.647, 2.476, 6.268], [0.763, 8.783, 11.437], [1.981, 7.557, 13.702], [5.058, 8.407, 11.795], [7.046, 3.808, 9.587], [3.072, 6.487, 8.666], [7.533, 4.379, 8.169], [10.121, 5.026, 12.381], [8.498, 3.562, 5.854], [2.8, 2.696, 7.792], [2.201, 1.538, 10.059], [0.361, 3.293, 10.619], [3.13, 6.907, 12.696], [9.347, 2.106, 7.831], [7.524, 4.675, 6.583], [9.736, 4.447, 10.937], [7.769, 8.031, 7.912], [2.885, 4.064, 10.82], [6.704, 9.218, 7.942], [0.088, 6.784, 9.136], [4.973, 4.839, 12.361], [3.265, 4.152, 5.708], [8.193, 6.123, 6.198], [9.105, 8.671, 5.672], [1.845, 2.787, 11.036], [0.321, 3.05, 14.927], [8.999, 0.588, 9.986], [5.429, 1.438, 10.068], [9.963, 10.041, 5.984], [0.976, 9.902, 5.465], [5.645, 8.907, 6.756], [2.952, 1.328, 8.657], [5.836, 0.289, 11.136], [1.886, 2.256, 12.589], [4.528, 4.081, 11.06], [3.559, 7.772, 11.378], [8.778, 10.5, 11.497], [2.895, 1.966, 13.938], [9.719, 5.634, 9.816], [2.338, 2.895, 6.235], [7.763, 9.146, 11.381], [3.703, 6.772, 10.141], [5.638, 4.55, 9.943], [3.351, 7.867, 7.831], [0.69, 3.065, 6.103], [9.98, 10.101, 7.606], [4.397, 5.188, 6.346], [6.22, 9.231, 10.912], [5.952, 8.92, 9.366], [4.26, 1.287, 13.476], [5.934, 4.643, 6.143], [2.359, 10.478, 6.08], [3.961, 5.355, 7.914], [3.424, 9.337, 5.658], [2.252, 0.192, 7.712], [2.692, 1.472, 5.485], [4.458, 0.77, 8.92], [8.807, 7.499, 6.805], [10.143, 7.243, 7.668], [4.354, 6.725, 5.731], [0.178, 8.057, 10.126], [8.206, 3.884, 10.724], [6.662, 2.227, 9.405], [9.003, 0.622, 8.388], [7.481, 0.161, 7.958], [2.408, 8.92, 11.156], [4.714, 4.86, 21.807], [5.864, 3.109, 22.232], [9.11, 8.47, 18.048], [6.323, 3.251, 16.846], [1.072, 6.665, 16.893], [1.392, 10.125, 16.422], [0.614, 3.118, 22.236], [2.386, 8.273, 16.733], [6.202, 10.026, 14.707], [4.972, 3.206, 18.451], [3.422, 3.116, 22.183], [10.666, 1.218, 16.768], [6.184, 4.86, 20.418], [10.169, 3.215, 18.362], [2.465, 2.893, 18.349], [6.183, 8.362, 20.416], [11.11, 10.118, 22.231], [6.287, 9.964, 16.789], [8.668, 10.116, 22.182], [8.71, 8.366, 20.224], [6.185, 1.363, 20.413], [5.653, 6.609, 14.759], [3.419, 10.113, 22.179], [2.766, 8.839, 14.293], [2.257, 4.908, 16.734], [3.463, 1.368, 20.224], [2.31, 1.055, 15.212], [3.461, 8.367, 20.219], [10.234, 10.037, 18.693], [5.861, 10.112, 22.229], [5.858, 6.61, 22.231], [7.687, 2.963, 18.364], [6.323, 6.626, 16.787], [2.049, 10.118, 20.706], [4.015, 1.385, 18.236], [8.712, 4.864, 20.226], [11.11, 6.615, 22.232], [7.58, 6.587, 18.596], [8.667, 6.619, 22.182], [10.279, 5.04, 16.57], [7.302, 3.112, 20.706], [9.361, 1.28, 18.293], [2.052, 3.119, 20.708], [2.483, -0.084, 18.127], [10.129, 6.742, 18.352], [8.714, 1.368, 20.225], [4.992, 10.018, 18.459], [8.671, 3.116, 22.183], [3.675, 4.831, 18.104], [4.712, 8.361, 21.804], [9.962, 8.365, 21.81], [8.945, 4.953, 18.081], [7.298, 6.612, 20.707], [9.965, 4.865, 21.81], [3.418, 6.617, 22.175], [4.717, 1.362, 21.807], [4.869, 6.588, 18.238], [0.921, 3.284, 16.742], [7.3, 10.114, 20.706], [0.933, 8.367, 20.42], [4.978, 4.757, 16.48], [7.764, -0.082, 18.16], [5.465, 1.359, 16.744], [5.002, 8.427, 16.491], [9.966, 1.367, 21.811], [3.755, 8.32, 18.13], [0.935, 1.371, 20.42], [3.463, 4.862, 20.222], [2.047, 6.616, 20.703], [1.482, 6.407, 14.721], [6.356, 3.021, 14.779], [0.933, 4.866, 20.418], [4.73, 2.46, 11.083], [7.529, 4.96, 16.622], [4.849, 8.47, 14.292], [7.562, 8.289, 16.678], [2.346, 6.601, 18.614], [6.309, 1.304, 13.539], [3.049, 3.572, 14.382], [10.45, 8.582, 16.453], [4.94, 4.621, 14.324], [0.986, 4.507, 13.785]]}, "run_times": ["melt and quench of 2 cells with the learned potential PET-MAD, 64 runs (154 atoms): 1,990 to 5,156 s each on 4 vCPUs (AMD EPYC, Intel Xeon).", "r²SCAN relaxation, 127 runs (154 atoms): 94 to 569 s each on 16 vCPUs (AMD EPYC, Intel Xeon).", "HSE06 single point, 4 runs (154 atoms): 332 to 412 s each on 16 vCPUs (AMD EPYC)."]}